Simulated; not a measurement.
{"formula": "Sr5Ag2Sn", "space_group": "I4/mcm", "property": "Bader charges", "method": {"name": "r²SCAN, with Bader's analysis of the density", "program": "our DFT code", "known_error": "In our tests on over 100 crystals, our DFT code's and VASP's mean charges of an element differed by 0.01 e in the median, and by about 0.3 e at most, in perchlorates, where our DFT code's match a calculation with all the electrons."}, "notes": ["A Bader charge is not an oxidation state: in a salt it's usually smaller, and in an alloy it also counts how the atoms share the space.", "Our own script averages the atoms' charges, and gives any maximum of the density on a bond between two like atoms of a non-metal or metalloid to those atoms.", "Electrons between the atoms, as in an electride, count as an atom's unless the density has a maximum there.", "The values leave out spin–orbit coupling."], "structure": {"cell": {"a": 8.533, "c": 15.897}, "sites": [["Sr", "4c", 0, 0, 0], ["Sr", "16l", 0.1757, 0.6757, 0.1432], ["Ag", "8h", 0.3845, 0.8845, 0], ["Sn", "4a", 0, 0, 0.25]], "relaxed_in": "r²SCAN", "starting_structure": "a calculated one from the Alexandria database"}, "values": {"mean_charges_e": {"Sr": 1.21, "Ag": -1.7, "Sn": -2.65}, "mean_basin_volumes_Å3": {"Sr": 25.6, "Ag": 45.8, "Sn": 69.6}}, "ground_state": {"method": "r²SCAN", "program": "our DFT code", "energy_above_hull_meV_per_atom": 25, "magnetic_order": "none"}, "run_times": {"this_property": ["Our DFT code, r²SCAN single point with Bader charges (16 atoms, 144 k-points): 70 s on 4 vCPUs (AMD EPYC)."]}}